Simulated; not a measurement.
{"material": "amorphous SiO₂/largely crystalline HfO₂ with an oxide layer of 50% P and 50% Zr", "family": "dipole layers between amorphous silica and largely crystalline hafnia", "design": {"dopant": "Zr", "codopant": "P", "share": 50}, "added_cations_1e14_per_cm2": {"P": 3.63, "Zr": 3.63}, "method": "Learned potentials made this structure. NEP89 quenched the two films, and PET-MAD relaxed them, and then, with every mass set to 25 u, melted the middle of the stack at 5000 K, held it at 3200 K for 4.5 ps, cooled it to 1400 K in 9 ps and then to 100 K, and relaxed it. r²SCAN at 500 eV (PAW, Γ point, dipole correction) then relaxed it for up to 12 steps, towards 0.12 eV/Å. Atoms tagged 0 stayed where the potentials put them, and those tagged 2 moved as one body. The undoped stacks' and crystalline oxides' values were calculated beforehand in the DFT code, with the same PAW files. A threshold shift is the vacuum step of a blank, which is the same stack with a layer of HfO₂, less this stack's. In trials with P alone, no chain of bonds joined the silica to the hafnia in 3 of 16 cells. The shift of such a cell is that of two separate faces with the oxide between them, and not of a bonded gate stack.", "check_against_measurements": "This method missed its check: for six elements, differences between mean shifts were 0.32 V off, where 0.25 was allowed and predicting no change gives 0.44. That supports a large change's direction, and not its size. The other quantities are unchecked. No measured shift was compared for P. No measured shift was compared for Zr.", "limits": "There is no silicon channel, gate metal or fixed charge, and the layer was put at the interface by hand. The potentials have no explicit long-range electrostatics. PET-MAD's energies favour large dipoles more than r²SCAN's do, so it probably exaggerates differences between layers. The slab's free faces can set its gap. The melt's height is fixed by an assumed volume for each oxide, which the added thickness mostly repeats.", "note": "This is one small glass. Its step scatters from glass to glass by 0.6 to 1.2 V, depending on the layer, so only the mean of many is a prediction. A state's shares are as the DFT code divides it among the atoms, and another division would give other shares.", "zero_of_the_shifts": "The blank only adds HfO₂ to HfO₂, which should shift nothing, yet its vacuum step lies 0.26 ± 0.05 V from that of the stack with no layer, for an unknown cause. So the zero of these shifts is unsure by about that much, and those from the blank were mostly more negative than the measured ones.", "threshold_shift_of_all_cells_V": {"mean": -0.347, "standard_error": 0.082, "cells": 127, "mean_from_the_stack_with_no_layer": -0.082}, "r2SCAN": {"vacuum_step_hafnia_less_silica_eV": -1.39, "slab_gap_eV": 4.298, "highest_filled_state_shares": {"O": 0.92, "Si": 0.0, "Hf": 0.07, "Zr": 0.0, "P": 0.0}, "lowest_empty_state_shares": {"O": 0.35, "Si": 0.01, "Hf": 0.15, "Zr": 0.49, "P": 0.01}, "threshold_shift_V": -0.613, "largest_force_left_eV_per_angstrom": 0.109, "dopants": {"P": {"effective_coordination_number": 3.96, "oxygen_bond_angstrom": 1.538, "share_of_its_oxygens_on_Si": 0.19, "share_of_its_oxygens_on_Hf": 0.5}, "Zr": {"effective_coordination_number": 4.65, "oxygen_bond_angstrom": 2.051, "share_of_its_oxygens_on_Si": 0.41, "share_of_its_oxygens_on_Hf": 0.35}}, "Si_O_Si_bridges": 42, "oxygens_on_one_Si": 12, "O_O_bonds": 0}, "structure_from_the_learned_potentials": {"cell_angstrom": [10.5, 10.5, 31.0], "elements": "O O Si O Si Si Si O O O O Si O O O O O O O Si O Si O Si O Si Si O O Si O Si O O O O O Si O O Si O Si Si O O Si O O O O Si Si O O O Si O Si O O O O O O O O Si O Si Si O Hf O O Hf O Hf O O Hf O Hf O O O O O Hf Hf O O Hf O O O O Hf O O Hf O O O O O O O Hf Hf O O O O Hf O Hf O Hf Hf O O Hf Hf Hf O O Hf O O Hf O Hf O O O O Hf O Hf O O O O O Zr Zr O O P O Zr O O O O O O P Zr O O O O P O O O O P", "tags": "01110001101101101001010101101101101111000100010111111011000110001001110122111111122221211221121121211211112212212122222112221121222221112211212111111111111111111111111111", "positions_angstrom": [[1.367, 3.552, 9.489], [1.34, 5.227, 11.566], [6.854, 4.856, 10.025], [4.992, 4.047, 12.874], [2.68, 0.043, 7.694], [1.785, 3.06, 7.992], [7.221, 2.867, 6.378], [5.166, 9.128, 13.347], [8.934, 9.281, 11.372], [1.906, 1.447, 7.926], [6.033, 8.661, 17.202], [3.948, 8.205, 12.781], [5.672, 4.278, 9.081], [9.019, 6.473, 15.458], [4.226, 6.589, 12.828], [3.459, 10.0, 9.04], [3.105, 2.571, 14.077], [0.466, 3.497, 7.067], [2.461, 7.602, 9.019], [2.008, 1.99, 13.06], [6.526, 1.433, 5.976], [9.907, 5.341, 14.815], [8.234, 2.994, 7.73], [7.935, 10.411, 10.788], [9.153, 5.465, 7.0], [4.703, 5.322, 11.904], [6.088, 10.475, 13.353], [6.089, 9.77, 7.21], [8.663, 1.357, 10.575], [4.824, 7.56, 17.215], [8.081, 5.749, 9.318], [10.271, 8.463, 11.065], [2.272, 2.698, 11.651], [5.876, 3.805, 6.59], [2.121, 0.407, 12.77], [9.923, 6.843, 10.988], [6.044, 5.792, 11.106], [2.172, 4.068, 10.821], [10.291, 7.312, 8.313], [7.688, 7.738, 7.788], [4.943, 3.433, 7.901], [7.043, 10.383, 14.68], [8.811, 6.591, 8.121], [9.366, 3.856, 6.847], [3.839, 0.305, 6.546], [3.733, 8.5, 11.19], [5.399, 0.698, 6.942], [3.629, 4.792, 10.781], [9.669, 3.945, 11.243], [8.544, 2.169, 13.005], [2.702, 8.617, 13.776], [10.255, 5.397, 11.7], [8.554, 2.739, 11.478], [5.242, 8.067, 9.0], [7.278, 3.553, 10.897], [0.6, 2.347, 13.752], [3.756, 8.474, 9.571], [8.5, 3.417, 5.458], [6.584, 8.789, 8.378], [5.284, 1.382, 13.426], [9.87, 5.539, 13.257], [1.533, 9.385, 7.397], [3.312, 3.668, 7.691], [7.314, 9.8, 9.426], [1.832, 10.357, 17.624], [0.505, 9.265, 9.79], [5.182, 1.82, 8.133], [1.421, 9.573, 13.38], [6.8, 0.026, 11.917], [4.681, 2.804, 13.863], [1.046, 8.33, 8.576], [0.752, 8.586, 12.307], [8.411, 9.688, 24.008], [4.913, 0.624, 25.535], [10.238, 1.204, 16.648], [1.43, 5.142, 20.007], [1.395, 4.18, 21.859], [6.938, 10.445, 16.72], [8.432, 4.374, 21.912], [3.304, 4.281, 19.867], [10.029, 8.3, 21.343], [10.159, 5.556, 23.726], [1.407, 4.437, 24.012], [3.161, 0.3, 23.723], [3.16, 5.548, 23.717], [8.166, 7.146, 21.3], [10.161, 0.306, 23.715], [4.832, 9.55, 21.92], [0.173, 2.605, 18.2], [6.661, 7.024, 25.108], [1.409, 0.622, 25.536], [1.169, 5.308, 17.94], [4.766, 5.506, 20.251], [1.406, 3.064, 25.486], [10.497, 6.557, 20.482], [6.553, 1.897, 19.801], [4.906, 3.066, 25.49], [8.212, 0.326, 20.103], [3.159, 3.022, 23.53], [4.82, 6.439, 18.406], [6.579, 8.456, 21.437], [8.408, 5.876, 25.542], [7.18, 4.63, 16.419], [1.498, 1.514, 21.83], [5.159, 3.29, 18.256], [1.375, 9.059, 21.801], [10.16, 8.279, 23.529], [6.66, 8.277, 23.525], [6.882, 3.213, 21.449], [10.161, 7.026, 25.114], [4.91, 5.875, 25.531], [4.918, 3.936, 21.814], [10.161, 3.03, 23.528], [8.218, 0.465, 18.068], [3.161, 7.021, 25.105], [3.16, 8.274, 23.521], [10.162, 1.772, 25.11], [6.662, 0.305, 23.718], [6.661, 1.77, 25.113], [3.232, 8.37, 21.351], [8.424, 9.612, 21.892], [8.412, 0.623, 25.536], [1.41, 9.688, 24.007], [3.161, 1.771, 25.114], [10.407, 2.57, 21.358], [9.64, 9.292, 19.621], [8.41, 8.318, 25.481], [2.958, 2.724, 21.259], [4.91, 8.316, 25.479], [8.412, 3.064, 25.483], [4.91, 4.433, 24.011], [6.661, 5.552, 23.72], [8.411, 4.44, 24.013], [6.698, 4.761, 20.071], [5.106, 7.094, 21.355], [8.429, 1.823, 21.505], [1.412, 8.316, 25.48], [4.912, 9.687, 24.007], [2.767, 6.55, 20.667], [8.614, 5.598, 20.124], [1.412, 5.875, 25.537], [7.719, 2.112, 15.909], [6.655, 3.026, 23.532], [9.978, 4.075, 19.846], [3.147, 5.123, 16.388], [5.079, 4.581, 16.684], [10.132, 9.889, 17.714], [6.715, 9.539, 19.852], [5.411, 0.88, 17.77], [1.698, 4.738, 16.623], [10.06, 1.28, 19.57], [9.645, 1.37, 14.554], [3.39, 8.324, 17.042], [5.176, 3.25, 15.33], [9.266, 3.848, 15.237], [8.597, 8.984, 16.621], [5.526, 6.59, 16.067], [1.498, 2.874, 19.695], [2.313, 8.966, 18.045], [7.677, 7.151, 16.699], [1.48, 3.239, 16.67], [3.039, 8.992, 19.391], [8.907, 3.502, 17.69], [4.118, 1.625, 19.886], [8.194, 3.486, 16.356], [1.012, 8.162, 17.951], [0.216, 10.138, 14.338], [8.206, 6.52, 18.388], [0.923, 5.36, 15.417], [5.257, 1.884, 18.909]]}, "structure_after_r2SCAN": {"cell_angstrom": [10.5, 10.5, 31.0], "elements": "O O Si O Si Si Si O O O O Si O O O O O O O Si O Si O Si O Si Si O O Si O Si O O O O O Si O O Si O Si Si O O Si O O O O Si Si O O O Si O Si O O O O O O O O Si O Si Si O Hf O O Hf O Hf O O Hf O Hf O O O O O Hf Hf O O Hf O O O O Hf O O Hf O O O O O O O Hf Hf O O O O Hf O Hf O Hf Hf O O Hf Hf Hf O O Hf O O Hf O Hf O O O O Hf O Hf O O O O O Zr Zr O O P O Zr O O O O O O P Zr O O O O P O O O O P", "tags": "01110001101101101001010101101101101111000100010111111011000110001001110122111111122221211221121121211211112212212122222112221121222221112211212111111111111111111111111111", "positions_angstrom": [[1.367, 3.552, 9.489], [1.321, 5.354, 11.425], [6.845, 4.878, 10.023], [4.991, 4.109, 12.848], [2.68, 0.043, 7.694], [1.785, 3.06, 7.992], [7.221, 2.867, 6.378], [5.22, 9.221, 13.327], [8.951, 9.404, 11.389], [1.906, 1.447, 7.926], [6.144, 8.952, 17.161], [4.003, 8.284, 12.776], [5.672, 4.278, 9.081], [9.164, 6.684, 15.395], [4.284, 6.666, 12.839], [3.459, 10.0, 9.04], [3.15, 2.599, 14.094], [0.466, 3.497, 7.067], [2.461, 7.602, 9.019], [2.053, 2.07, 13.053], [6.526, 1.433, 5.976], [10.0, 5.518, 14.744], [8.234, 2.994, 7.73], [7.932, 10.486, 10.758], [9.153, 5.465, 7.0], [4.712, 5.393, 11.894], [6.142, 10.576, 13.346], [6.089, 9.77, 7.21], [8.665, 1.427, 10.511], [4.938, 7.858, 17.146], [8.081, 5.749, 9.318], [10.262, 8.542, 11.086], [2.308, 2.835, 11.677], [5.876, 3.805, 6.59], [2.143, 0.492, 12.712], [9.864, 6.944, 10.97], [6.054, 5.842, 11.087], [2.179, 4.156, 10.787], [10.291, 7.312, 8.313], [7.688, 7.738, 7.788], [4.943, 3.433, 7.901], [7.133, 10.484, 14.646], [8.811, 6.591, 8.121], [9.366, 3.856, 6.847], [3.839, 0.305, 6.546], [3.755, 8.538, 11.185], [5.399, 0.698, 6.942], [3.631, 4.896, 10.764], [9.671, 4.025, 11.178], [8.618, 2.241, 12.958], [2.75, 8.71, 13.751], [10.241, 5.485, 11.625], [8.582, 2.799, 11.436], [5.242, 8.067, 9.0], [7.272, 3.595, 10.915], [0.651, 2.456, 13.732], [3.756, 8.474, 9.571], [8.5, 3.417, 5.458], [6.584, 8.789, 8.378], [5.358, 1.487, 13.493], [9.906, 5.629, 13.185], [1.533, 9.385, 7.397], [3.312, 3.668, 7.691], [7.314, 9.8, 9.426], [1.941, 10.658, 17.516], [0.505, 9.265, 9.79], [5.182, 1.82, 8.133], [1.465, 9.663, 13.366], [6.802, 0.154, 11.886], [4.714, 2.903, 13.89], [1.046, 8.33, 8.576], [0.748, 8.668, 12.327], [8.492, 10.087, 23.93], [4.994, 1.022, 25.458], [10.322, 1.488, 16.59], [1.504, 5.517, 19.914], [1.466, 4.58, 21.769], [7.027, 10.742, 16.69], [8.525, 4.753, 21.832], [3.375, 4.652, 19.774], [10.118, 8.66, 21.272], [10.239, 5.955, 23.649], [1.487, 4.836, 23.934], [3.242, 0.699, 23.646], [3.24, 5.946, 23.64], [8.235, 7.531, 21.19], [10.242, 0.704, 23.638], [4.914, 9.941, 21.844], [0.254, 2.968, 18.147], [6.741, 7.422, 25.031], [1.489, 1.021, 25.459], [1.16, 5.521, 17.814], [4.842, 5.868, 20.19], [1.487, 3.463, 25.408], [10.567, 6.914, 20.413], [6.654, 2.258, 19.73], [4.986, 3.464, 25.412], [8.32, 0.695, 20.04], [3.239, 3.42, 23.452], [4.908, 6.727, 18.318], [6.658, 8.848, 21.36], [8.488, 6.274, 25.465], [7.242, 4.85, 16.261], [1.566, 1.916, 21.768], [5.249, 3.626, 18.199], [1.463, 9.423, 21.718], [10.24, 8.678, 23.452], [6.74, 8.676, 23.448], [6.972, 3.588, 21.375], [10.241, 7.425, 25.037], [4.99, 6.273, 25.454], [4.992, 4.317, 21.737], [10.242, 3.428, 23.451], [8.337, 0.743, 18.0], [3.241, 7.419, 25.027], [3.24, 8.672, 23.443], [10.242, 2.171, 25.032], [6.742, 0.703, 23.641], [6.741, 2.169, 25.036], [3.323, 8.747, 21.268], [8.514, 9.993, 21.817], [8.492, 1.021, 25.458], [1.49, 10.086, 23.93], [3.241, 2.169, 25.036], [10.474, 2.971, 21.292], [9.759, 9.655, 19.564], [8.49, 8.716, 25.404], [3.033, 3.105, 21.178], [4.99, 8.714, 25.402], [8.492, 3.463, 25.406], [4.99, 4.831, 23.933], [6.741, 5.951, 23.642], [8.491, 4.838, 23.936], [6.778, 5.126, 20.007], [5.191, 7.487, 21.248], [8.506, 2.202, 21.446], [1.493, 8.715, 25.403], [4.992, 10.085, 23.93], [2.851, 6.92, 20.586], [8.684, 5.975, 20.035], [1.493, 6.274, 25.46], [7.767, 2.318, 15.826], [6.736, 3.424, 23.455], [10.043, 4.439, 19.751], [3.226, 5.426, 16.345], [5.163, 4.87, 16.605], [10.245, 10.18, 17.645], [6.808, 9.931, 19.781], [5.51, 1.203, 17.728], [1.792, 4.964, 16.529], [10.144, 1.662, 19.513], [9.714, 1.483, 14.541], [3.506, 8.63, 16.962], [5.182, 3.447, 15.334], [9.362, 4.036, 15.198], [8.727, 9.272, 16.549], [5.627, 6.888, 15.987], [1.572, 3.251, 19.629], [2.442, 9.288, 17.968], [7.793, 7.461, 16.556], [1.63, 3.46, 16.607], [3.19, 9.356, 19.302], [8.909, 3.727, 17.629], [4.217, 1.986, 19.835], [8.246, 3.698, 16.27], [1.154, 8.458, 17.947], [0.306, 10.249, 14.366], [8.253, 6.814, 18.259], [1.04, 5.529, 15.28], [5.354, 2.222, 18.851]]}, "run_times": ["melt and quench of 2 cells with the learned potential PET-MAD, 64 runs (170 atoms): 2,089 to 5,265 s each on 4 vCPUs (AMD EPYC, Intel Xeon).", "r²SCAN relaxation, 128 runs (170 atoms): 126 to 1,198 s each on 16 vCPUs (AMD EPYC, Intel Xeon).", "HSE06 single point, 4 runs (170 atoms): 763 to 935 s each on 16 vCPUs (Intel Xeon)."]}